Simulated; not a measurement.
{"formula": "NaBaBO3", "space_group": "C2/m", "property": "lattice thermal conductivity", "of": {"temperature_K": 300}, "method": {"name": "the phonons' Boltzmann equation with three-phonon, four-phonon and isotope scattering, and wave-like tunnelling between branches, on forces from r²SCAN", "program": "The DFT code, and phono3py 4.13, with our own scripts for the force constants, the four-phonon rates and the isotopes' scattering", "known_error": "In our test of r²SCAN near 300 K on 44 crystals that are bonded in three dimensions, it lay typically 13% above single crystals' measured values and 50% above polycrystals', and one in ten was off by a factor of 2. Our first tests had four-phonon rates from the quartic constants alone. With this record's method, on r²SCAN's or r²SCAN+rVV10's forces from the DFT code, 68 crystals' conductivities near 300 K lay a median of 12% above their measured values, and missed them by a factor of 1.3 on average. Most of those have no molecular ion."}, "notes": ["The conductivity is a mean over directions, for the perfect lattice as it is at 0 K, whether or not that survives to this temperature.", "The force constants were fitted to the forces in 118 randomly displaced supercells, with Born charges found by perturbation theory with r²SCAN.", "The strongest bonds set the cubic forces' share, which says little of a loosely held atom.", "The carriers' medians are weighted by the heat that each mode carries, and that of the free path needn't be the product of the other two. These medians follow whichever modes still carry the heat, so more scattering can raise them.", "Branches are counted from the lowest at each wavevector.", "The phonons' mesh has 810 wavevectors, and a listed mode's share of the heat is that of all its equivalent wavevectors together. The modes nearest Γ also stand for the longer waves that the mesh misses, so their shares, and those of the lowest frequencies, depend on the mesh.", "Tunnelling between branches is in the conductivity, and is left out of the shares of the heat and of the medians.", "An element's sites are numbered in the order in which the structure lists them.", "Wavevectors q are in the reciprocal axes of the conventional cell.", "The remaining notes are on the crystal's structure and ground state.", "The gap in r²SCAN is typically 20 to 30% too narrow, by our tests."], "structure": {"cell": {"a": 9.569, "b": 5.561, "c": 6.155, "beta": 99.03}, "sites": [["Na", "2a", 0, 0, 0], ["Na", "2c", 0, 0, 0.5], ["Ba", "4i", 0.3336, 0, 0.2571], ["B", "4i", 0.332, 0, 0.7485], ["O", "4i", 0.2016, 0, 0.8198], ["O", "8j", 0.1024, 0.2857, 0.2896]], "relaxed_in": "r²SCAN", "starting_structure": "a measured one from the Crystallography Open Database"}, "values": {"conductivity_W_per_m_K": 2.0, "conductivity_by_axis_W_per_m_K": {"a": 2.2, "b": 2.0, "c": 1.8}, "principal_conductivities_W_per_m_K": [1.7, 2.0, 2.2], "isotopically_pure_conductivity_W_per_m_K": 2.0, "conductivity_in_100_nm_grains_W_per_m_K": 1.7, "conductivity_by_axis_within_one_100_nm_grain_W_per_m_K": {"a": 1.9, "b": 1.8, "c": 1.5}, "frequency_below_which_heat_is_carried_in_100_nm_grains_cm-1": {"50%": 67, "90%": 230}, "percent_of_heat_by_the_lowest_three_branches_in_100_nm_grains": 64, "lattice_thermal_diffusivity_mm2_per_s": 0.88, "isochoric_heat_capacity_MJ_per_m3_K": 2.23, "heat_carriers": {"median_free_path_nm": 8.6, "median_speed_km_per_s": 2.7, "median_lifetime_ps": 3.2, "percent_of_heat_capacity_that_carries_half_the_heat": 1.3}, "frequency_below_which_heat_is_carried_cm-1": {"50%": 59, "90%": 221}, "percent_of_heat_by_frequency_cm-1": {"0 to 50": 39, "50 to 100": 34, "100 to 150": 7, "150 to 200": 5, "200 to 250": 7, "250 to 300": 3, "over 300": 3}, "percent_of_heat_by_branch": {"1": 22, "2": 23, "3": 24, "4": 2, "5": 4, "6": 2, "7 to 36": 23}, "modes_that_carry_the_most_heat": [{"branch": 3, "at": "q = (0, 1/9, 0)", "equivalent_wavevectors": 2, "frequency_cm-1": 40, "speed_km_per_s": 5.8, "lifetime_ps": 14, "percent_of_heat": 3.4}, {"branch": 3, "at": "q = (1/5, 0, 0)", "equivalent_wavevectors": 2, "frequency_cm-1": 41, "speed_km_per_s": 5.7, "lifetime_ps": 12, "percent_of_heat": 3.1}, {"branch": 3, "at": "q = (1/5, 1/9, 0)", "equivalent_wavevectors": 4, "frequency_cm-1": 56, "speed_km_per_s": 5.4, "lifetime_ps": 5.9, "percent_of_heat": 2.1}, {"branch": 3, "at": "q = (0, 1/9, 1/9)", "equivalent_wavevectors": 4, "frequency_cm-1": 42, "speed_km_per_s": 5.0, "lifetime_ps": 5.7, "percent_of_heat": 1.7}, {"branch": 2, "at": "q = (0, 1/9, 0)", "equivalent_wavevectors": 2, "frequency_cm-1": 24, "speed_km_per_s": 3.5, "lifetime_ps": 19, "percent_of_heat": 1.7}, {"branch": 2, "at": "q = (0, 0, 1/9)", "equivalent_wavevectors": 2, "frequency_cm-1": 16, "speed_km_per_s": 2.7, "lifetime_ps": 34, "percent_of_heat": 1.6}, {"branch": 2, "at": "q = (0, 1/9, 1/9)", "equivalent_wavevectors": 4, "frequency_cm-1": 28, "speed_km_per_s": 3.1, "lifetime_ps": 14, "percent_of_heat": 1.6}, {"branch": 3, "at": "q = (0, 0, 1/9)", "equivalent_wavevectors": 2, "frequency_cm-1": 29, "speed_km_per_s": 4.7, "lifetime_ps": 11, "percent_of_heat": 1.5}], "heat_capacity_weighted_anharmonic_linewidth_percent_of_frequency": 3.7, "cubic_forces_at_classical_thermal_displacements_percent_of_harmonic": 15, "four_phonon_percent_of_heat_carrying_phonons_scattering": 11, "tunnelling_percent_of_conductivity": 15}, "ground_state": {"method": "r²SCAN", "program": "dft", "energy_above_hull_meV_per_atom": 0, "magnetic_order": "none"}, "notes_on_the_results": {"notes": ["The isotopes' scattering is by Tamura's formula, with each atom's density of modes from our own sum over 27,777 wavevectors, in place of phono3py's widths.", "The four-phonon rates are our own sum of the golden rule. Beside the quartic constants, their amplitude has the cubic ones in second order, which cancel much of the quartic term where stiff bonds swing.", "Resonances, which the three-phonon rates already count, are subtracted from the four-phonon ones, and a rate that then falls below zero is set to zero.", "The direction of the lowest principal value lies 14° from the normal to a and b.", "The conductivity would be 14% higher without four-phonon scattering, and 1% lower in the relaxation-time approximation.", "Our own correction for the longest sound waves, which phono3py's mesh samples poorly, gives 11% of the conductivity.", "The grains' walls are taken to scatter every phonon. The conductivity in grains includes 0.31 W/(m K) of tunnelling, which was calculated again with the walls' scattering added to the modes' widths. The values by axis within one grain include tunnelling.", "Tunnelling isn't calculated again for the mean values without four-phonon scattering and with one isotope of each element, but is held at 0.30 W/(m K).", "By the fitted force constants, the lowest optical mode at Γ is 82 cm⁻¹, with 87% of its kinetic energy on Ba and 10% on O; and the lowest mode of the waves that double the cell, at q = (0, 0, 1/2), is 39 cm⁻¹, moving the atoms mostly along b, with 60% of its kinetic energy on Ba and 30% on O (25% on O2). Under 40 cm⁻¹ the fit can be off by tens of cm⁻¹, and can hide a weak instability. A mode can be low because its atoms are heavy, so these shares needn't show which atom is held most loosely.", "A separate calculation of its harmonic spectrum, by frozen waves, found no imaginary mode at its own wavevectors."]}, "run_times": {"this_property": ["Drawing of randomly displaced supercells: 2 s on 4 vCPUs (AMD EPYC).", "r²SCAN single point, 78 runs: from 9 s (36 atoms, 6 k-points) to 21 s (48 atoms, 2×2×2 k-mesh) on 4 vCPUs (AMD EPYC), summing to 19 min.", "r²SCAN single point, 44 runs (60 atoms): from 6 s (6 k-points) to 13 s (12 k-points) on 16 vCPUs (AMD EPYC), summing to 6.4 min.", "r²SCAN DFPT permittivity and Born charges with their ground state (12 atoms, 48 k-points, further k-points of its own for the field's response): 12 s on 16 vCPUs (AMD EPYC).", "phono3py and our own script, phonon Boltzmann transport with three-phonon scattering and randomly sampled four-phonon processes, after a fit of force constants to given forces (12 atoms, 810 three-phonon q-points): 15 min on 16 vCPUs (AMD EPYC).", "Together these used 7.1 vCPU-hours."]}}